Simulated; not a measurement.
{"formula": "KY3F10", "space_group": "Fm-3m", "property": "electronic permittivity and Born charges", "method": {"name": "HSE06 perturbation theory, with the ions held, on the structure from r²SCAN", "program": "dft", "known_error": "In our tests of HSE06 on 19 crystals without moments, the electronic permittivity was typically 2% from the measured one, and at worst 35% too low."}, "notes": ["The indices and the reflectance, at normal incidence, hold well below the gap and above the vibrations, and the polarisability is by Clausius and Mossotti's relation.", "Tensors have x along a and y in the plane of a and b, and a Born tensor is that of the atom at its site's listed position, with a row for each direction of the field. An element's sites are numbered in the structure's order.", "The structure's stability wasn't tested in HSE06.", "The remaining notes are on the crystal's structure and ground state.", "The gap of a halide in r²SCAN is typically 25 to 35% too narrow, by our tests."], "structure": {"cell": {"a": 11.54}, "sites": [["K", "8c", 0.25, 0.25, 0.25], ["Y", "24e", 0.2599, 0, 0], ["F", "32f", 0.3879, 0.3879, 0.3879], ["F", "48h", 0, 0.1659, 0.1659]], "relaxed_in": "r²SCAN", "starting_structure": "a measured one from the Crystallography Open Database"}, "values": {"electronic_permittivity": 2.26, "refractive_index": 1.5, "principal_refractive_indices": [1.504, 1.504, 1.504], "birefringence": 0.0, "reflectance_below_the_gap": 0.04, "electronic_polarisability_Å3_per_formula_unit": 13.6, "electronic_permittivity_tensor": [[2.26, 0, 0], [0, 2.26, 0], [0, 0, 2.26]], "born_charges_e": [{"site": "K", "mean": 1.22}, {"site": "Y", "mean": 3.68, "tensor": [[3.76, 0, 0], [0, 3.64, 0], [0, 0, 3.64]]}, {"site": "F1", "mean": -1.24, "tensor": [[-1.24, 0.17, 0.17], [0.17, -1.24, 0.17], [0.17, 0.17, -1.24]]}, {"site": "F2", "mean": -1.22, "tensor": [[-0.78, 0, 0], [0, -1.43, 0.61], [0, 0.61, -1.43]]}]}, "measured": ["Measured: refractive index 1.4856 (cubic, at 600 nm, 300 K)."], "ground_state": {"method": "r²SCAN", "program": "dft", "energy_above_hull_meV_per_atom": 0, "magnetic_order": "none"}, "run_times": {"this_property": ["HSE06 single point (28 atoms, 2×2×2 k-mesh): 7 s on 16 vCPUs (AMD EPYC).", "HSE06 DFPT permittivity and Born charges with their ground state (28 atoms, 2×2×2 k-mesh, further k-points of its own for the field's response): 19 s on 16 vCPUs (AMD EPYC).", "Together these used 6.9 vCPU-minutes."]}}